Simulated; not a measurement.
{"formula": "Sc3NiRu2", "space_group": "Cmmm", "property": "Mössbauer parameters", "of": {"nucleus": "99Ru"}, "method": {"name": "r²SCAN", "program": "dft", "known_error": "In our tests its isomer shifts missed 11 measured ones by 0.06 mm/s on average, of a range of 1.9."}, "notes": ["The parameters are for atoms at rest. Velocities are for the γ ray of 89.4 keV. The coupling is eQVzz, for the excited level's tabulated quadrupole moment Q of +231 mb (Stone, IAEA, INDC(NDS)-0833, 2021).", "The isomer shift is against Ru metal, from the density at the nucleus by a straight line that is fitted to the measured shifts of 11 sites. Four of those are complex ions, which we calculated in salts of our own choice. We haven't compared this nucleus's calculated couplings with measured ones."], "caution": "Some of these results are doubtful; see the notes after them.", "structure": {"cell": {"a": 4.488, "b": 13.394, "c": 3.203}, "sites": [["Sc", "2a", 0, 0, 0], ["Sc", "4i", 0, 0.3318, 0], ["Ni", "2c", 0.5, 0, 0.5], ["Ru", "4j", 0, 0.1642, 0.5]], "relaxed_in": "r²SCAN", "starting_structure": "a calculated one from the Alexandria database"}, "values": {"sites": {"Ru": {"isomer_shift_mm_per_s": -0.1, "quadrupole_coupling_mm_per_s": -0.16, "Vzz_1e21_V_per_m2": -2.09, "asymmetry": 0.47, "Vzz_axis": "along c"}}}, "ground_state": {"method": "r²SCAN", "program": "dft", "energy_above_hull_meV_per_atom": 0, "magnetic_order": "none"}, "notes_on_the_results": {"notes": ["At Ru, a coarser mesh of k-points changes the quadrupole coupling by 0.02 mm/s.", "By Löwdin's projections, Ru's d orbitals hold 7.64 electrons, and dxy + dx²−y² − (dxz + dyz)/2 − dz² is 0.00, with z along the axis of Vzz. These counts move charge from anions to cations, so they compare only between sites with like neighbours, and to about 0.03 electron. A positive imbalance makes Vzz more positive, but uneven p orbitals, which aren't counted, often outweigh it."]}, "run_times": {"this_property": ["r²SCAN single point with electric field gradients (6 atoms, 3,888 k-points): 17 s on 16 vCPUs (AMD EPYC).", "r²SCAN single point with electric field gradients (6 atoms, 1,920 k-points): 30 s on 4 vCPUs (AMD EPYC).", "r²SCAN single point (6 atoms, 936 k-points): 23 s on 4 vCPUs (AMD EPYC).", "Together these used 8.1 vCPU-minutes."]}}